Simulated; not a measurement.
{"formula": "ScAuSn", "space_group": "F-43m", "property": "point defect", "of": {"defect": "Zr on Sc's site"}, "method": {"name": "r²SCAN supercell at one k-point, searched from several starting structures in PBEsol, corrected for its size, and set against HSE06's band edges", "program": "VASP 6.6.1, with our DFT code for the band edges and the permittivity, and pydefect 0.10.1 for the correction", "known_error": "Twenty donors' levels were 0.15 eV from measured ones on average, but the seven deeper than 0.1 eV were 0.4 off and the worst 1.4; formation energies were 0.5 eV off for Schottky and Frenkel pairs, nearly all in halides, and a like calculation of neutral oxygen vacancies was 0.8 eV off."}, "notes": ["Charges from +1 to −1 were calculated, in a supercell of 48 atoms whose images lie 11.2 Å apart. There, at one mean-value k-point, away from Γ, VASP relaxed ten defect structures with PBEsol, and then, with r²SCAN, the best at each charge that the defect held. A relaxation stops, often at its first step in the second functional, once it is predicted to gain under 4 meV more in the first or 8 meV in the second, and that gain is counted. One that runs out of steps may have up to 50 meV left. The size correction (after Kumagai and Oba) uses a static permittivity of 19.9.", "Only the nearest neighbours are listed, so longer bonds may be left out.", "The remaining notes are on the crystal's structure and ground state.", "In an intermetallic compound, boride, carbide or silicide of a transition metal, the gap in r²SCAN can be too wide as well as too narrow.", "With spin–orbit coupling a gap in r²SCAN is usually too narrow, so it needn't be nearer the real one than the gap without."], "caution": "Some of these results are doubtful; see the notes after them.", "structure": {"cell": {"a": 6.464}, "sites": [["Sc", "4a", 0, 0, 0], ["Au", "4c", 0.25, 0.25, 0.25], ["Sn", "4b", 0.5, 0.5, 0.5]], "relaxed_in": "r²SCAN", "starting_structure": "a measured one from the Crystallography Open Database"}, "values": {"host_band_gap_eV": 0.31, "stable_charges": [1, 0], "transition_levels": [{"charges": "+1/0", "above_valence_band_eV": 0.29, "below_conduction_band_eV": 0.02, "kind": "shallow donor"}], "formation_energy_with_fermi_level_at_valence_band_top_eV": {"+1": -0.11, "0": 0.18}, "formation_energy_with_fermi_level_in_mid_gap_eV": 0.04, "growth_for_these_energies": {"favours_the_defect": "most", "chemical_potentials_from_elements_at_0_K_eV": {"Zr": -1.0, "Sc": -1.89}, "in_equilibrium_with": ["solid ZrAu₂ from the Materials Project", "solid Zr₅Sn₄ from the Materials Project", "solid Zr₃Au₄Sn₄ from OQMD"]}}, "ground_state": {"method": "r²SCAN", "program": "our DFT code", "energy_above_hull_meV_per_atom": 0, "magnetic_order": "none"}, "notes_on_the_results": {"notes": ["Aligned by the mean electrostatic potential, HSE06's valence-band top lies 0.01 eV below r²SCAN's, and its conduction-band bottom 0.07 eV above r²SCAN's, whose gap is 0.23 eV with the supercell's settings. These values leave out spin–orbit coupling, which narrows the ground state's gap by 0.14 eV. Unless it is said below, a deep level stays put while those edges move, so its depth changes by that edge's shift.", "The level (+1/0) is shallow: no deeper state of its electron was found by a search that began in PBEsol, and a hydrogen-like model with a calculated band mass of 0.53 free-electron masses binds it by roughly 0.018 eV.", "At a charge of +1, it has 4 Au at 2.79 Å and 6 Sn at 3.24 Å, where Sc had 4 Au at 2.80 Å and 6 Sn at 3.23 Å.", "Where Zr has a partly filled d or f shell, its levels are less sure, since r²SCAN misplaces such a shell. At a charge of −1 the extra electrons spread widely from each of the search's usual starting structures that settled in PBEsol, whose conduction band lies too low. So four distorted starting structures were relaxed again at a k-point where that band lies 0.54 eV higher. None gave a settled structure with those electrons localised in the gap. A DX centre isn't ruled out.", "With the Fermi level less than 0.11 eV above the valence-band top its energy is below zero, so it would form until it had pushed the Fermi level back."]}, "run_times": {"this_property": ["Our DFT code, r²SCAN single point (3 atoms, 5×5×5 k-mesh): 7 s on 4 vCPUs (AMD EPYC).", "Our DFT code, HSE06 single point with band energies (3 atoms, 6×6×6 k-mesh, bands at 1 k-point): 11 s on 16 vCPUs (AMD EPYC).", "Our DFT code, r²SCAN single point with band energies (3 atoms, 7×7×7 k-mesh, bands at 4 k-points): 8 s on 4 vCPUs (AMD EPYC).", "Our DFT code, r²SCAN DFPT Γ-point phonons, permittivity and Born charges with their ground state (3 atoms, 7×7×7 k-mesh, further k-points of its own for the field's response): 19 s on 4 vCPUs (AMD EPYC).", "pydefect, finite-size charge corrections, 9 runs: 2 to 3 s each on 4 vCPUs (AMD EPYC), summing to 19 s.", "Its runs, timed or not, include those on the perfect crystal, and any on an element, but not those behind its hull of competing phases."]}}